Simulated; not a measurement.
{"formula": "Ba2Au2Bi", "space_group": "Immm", "property": "orbital make-up of the electronic states", "method": {"name": "r²SCAN+rVV10, with Löwdin's projections of the states", "program": "our DFT code", "known_error": "In our tests on 61 crystals, our DFT code and VASP agreed within 0.05 eV on a centre and 1 point on a share nine times in ten, but another choice of orbitals often changes a share by 10 to 60% of itself, and typically moves a centre by 0.1 eV, or by 0.3 for an early metal's d and 0.7 for a metal's p."}, "notes": ["Our DFT code projects the states on free atoms' orbitals, made orthogonal by Löwdin's method, and our own script averages over energy, so counts and shares are approximate.", "A shell's centre is the mean energy of the middle 80% of its filled states, over all its element's atoms, and its marks are the means around their 10% and 90% points. Its count includes its share of the bonds, so a formally empty shell has one too.", "Energies are from the Fermi level, and states are counted down to −12 eV, or −17 for Ba 5p, Bi 6s and Bi 6p. A shell may have gaps between its marks, so its centre is a mean and needn't be a level. Weight in a distant band can pull a mark far out, and the centre too.", "Densities of states are of both spins, and are converged to about 5%, except beside narrow peaks and in dips. Those at the Fermi level are averaged over about 0.1 eV, so beside a steep edge they take in its tail.", "The rest of the states lies in shells that aren't named, such as most elements' outer s, or in no orbital, as between the atoms. Most metals' empty p shells aren't projected on, so their neighbours' counts and shares take in part of that weight.", "The empty d shell of Ba is projected on for the shares, and not for the counts.", "The d shell of Ba is wide enough to take in part of the neighbours' states, so its weight at the Fermi level can be too high.", "These states are calculated without spin–orbit coupling, which would split Au 5d, Ba 5p and Bi 6p."], "structure": {"cell": {"a": 5.024, "b": 6.791, "c": 9.032}, "sites": [["Ba", "4i", 0, 0, 0.2924], ["Au", "4g", 0, 0.2946, 0], ["Bi", "2b", 0, 0.5, 0.5]], "relaxed_in": "r²SCAN+rVV10", "starting_structure": "a calculated one from the Alexandria database"}, "values": {"filled_shells": {"Ba 5p": {"electrons_per_atom": 6.0, "centre_eV": -14.23, "lower_mark_eV": -14.6, "upper_mark_eV": -13.8}, "Au 5d": {"electrons_per_atom": 9.8, "centre_eV": -4.65, "lower_mark_eV": -5.3, "upper_mark_eV": -3.8}, "Bi 6s": {"electrons_per_atom": 1.9, "centre_eV": -10.86, "lower_mark_eV": -11.2, "upper_mark_eV": -8.2}, "Bi 6p": {"electrons_per_atom": 4.4, "centre_eV": -2.26, "lower_mark_eV": -5.1, "upper_mark_eV": -0.9}}, "states_at_the_fermi_level_per_eV_per_atom": 0.35, "mean_states_per_eV_per_atom_in_ranges_from_the_fermi_level": {"−1.5 to 0 eV": 0.32, "−0.3 to 0 eV": 0.28, "0 to 0.3 eV": 0.38, "0 to 1.5 eV": 0.66}, "shares_at_the_fermi_level_percent": {"Ba 5d": 47, "Bi 6p": 18, "Au 5d": 5, "Bi 6s": 2, "the rest": 28}, "states_at_the_fermi_level_per_eV_per_atom_of_its_element": {"Ba 5d": 0.4, "Au 5d": 0.04, "Bi 6s": 0.043, "Bi 6p": 0.31}}, "ground_state": {"method": "r²SCAN+rVV10", "program": "our DFT code", "energy_above_hull_meV_per_atom": 63, "magnetic_order": "none"}, "notes_on_the_results": {"notes": ["Within 1.5 eV of the Fermi level the density of states, per eV and atom and averaged over about 0.1 eV, is highest (0.87) at +1.20 eV. Within 1.5 eV of the Fermi level it is lowest (0.12) at −0.65 eV."]}, "run_times": {"this_property": ["Our DFT code, r²SCAN+rVV10 single point with density of states, 2 runs (5 atoms, 9×9×9 k-mesh, 16×16×16 k-mesh for the density of states): 25 to 27 s each on 16 vCPUs (AMD EPYC).", "Of these, the runs added for the analysis of the shells (methods run: r²SCAN+rVV10) used 6.7 vCPU-minutes.", "Of these, the runs added for the analysis of the Fermi level (methods run: r²SCAN+rVV10) used 7.2 vCPU-minutes.", "A calculation may also rest on runs that weren't added for it."]}}